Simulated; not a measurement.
{"material": "VB₂ on ZnO(000-1)", "family": "contacts to zinc oxide and gallium oxide", "design": {"semiconductor": "ZnO", "face": "(000-1)", "contact": "VB2"}, "name": "VB₂ on ZnO(000-1)", "semiconductor": "ZnO", "semiconductor_face": "(000-1)", "contact": "VB2", "contact_structure": "relaxed from COD 2107290", "contact_space_group": "P6/mmm", "spin": "none, so any magnetic order is left out", "terminating_element": null, "segregated_element": null, "method": "Periodic cells of alternating semiconductor and contact, each with two interfaces and its own orientation of the contact, which takes the strain. The learned potential PET-MAD chose each cell's endings and arrangement. Our DFT code then relaxed all but the semiconductor's middle in r²SCAN (PAW, 480 eV). A barrier joins r²SCAN's Fermi level to the bulk's HSE06 band edges through the electrostatic potential in that middle, with spin–orbit coupling in the valence edge. It is the named face's, and the interface energy is the mean of that face's and the opposite one's. The interface energy is against the bulk semiconductor and the strained contact, whose strain energy is the learned potential's, at the chemical potentials given, which are in the middle of any range that is left free, and against the pure element for any added atoms. That with no reservoir has each cell at the potentials that favour it least, of those that the two crystals allow. A relaxation has settled once its forces are under 0.12 eV/Å and the next step promises under 0.03 eV, or once they are under 0.35 eV/Å and two steps have gained under 0.03 eV.", "check_against_measurements": {"summary": "This method failed its comparison with measurements on such contacts. Against published electron barriers of 28 contacts on ZnO and β-Ga₂O₃, it was 0.57 eV off (root mean square), and 0.28 eV too low on average. The difference between two contacts was 0.75 eV off, which is worse than the 0.25 eV of predicting none, as it makes barriers vary with the metal far more than measured ones do. Compounds and interface energies are unchecked. That comparison came before the search was made to favour stoichiometric faces, and a rerun of most of its cases was still worse than predicting none. The calculated gaps of ZnO and β-Ga₂O₃ are only 2.50 and 4.19 eV, against a measured 3.35 (as quoted in Allen's thesis, University of Canterbury, 2008) and 4.88 (as quoted by Mock et al., Physical Review B 96, 245205, 2017), so hole barriers are probably too low. So these values are this method's, and aren't known to be a real contact's.", "properties": {}}, "notes": ["with one cell, the barrier is that of the arrangement found, and another search could give a different one", "on this polar face the barrier is rough, as the potential's slope in the semiconductor's middle is followed in a straight line to the face", "every interface is clean and at 0 K; the search lets the outer 3 to 4 Å of each crystal mix, which for a reactive metal can take up most or all of the contact, as that may be only 11 Å thick", "the search is short and can miss the lowest arrangement, and the barriers have no image lowering or band bending", "the k-mesh is shifted to leave out the zone's centre, so states at a band's very edge aren't sampled; a negative barrier means that the Fermi level lies in the band, and its size is rough", "VASP supplied the band edges' small steps from the k-mesh to the true extrema, and the spin–orbit shift", "in choosing the cells, any more or less O than a stoichiometric face has was priced at whichever end of the semiconductor's range of chemical potentials favours it least", "the search could add or remove outer atoms, so the element that meets the contact needn't be the one that usually ends this face"], "caution": "Some of these results are doubtful; see the notes after them.", "electron_barrier_eV": 0.29, "hole_barrier_eV": 2.2, "hse06_band_gap_eV": 2.5, "interface_energy_J_per_m2": 0.53, "interface_energy_with_no_reservoir_J_per_m2": 2.04, "values_are": "means over the cells", "cells_without_a_result": 0, "barrier_standard_error_eV": 0.27, "barrier_standard_error_is": "from the 0.27 eV by which such a contact's cells usually scatter", "chemical_potentials_against_the_elements_eV": {"Zn": -1.64, "O": -1.64, "V": -1.16, "B": -0.58}, "cells": [{"contact_face": "(10-11)", "contact_strains_percent": [1.8, 0.4], "area_angstrom2": 72.7, "formula": "B83O72V42Zn64", "electron_barrier_eV": 0.29, "hole_barrier_eV": 2.2, "interface_energy_J_per_m2": 0.53, "rough_electron_barrier_at_the_opposite_face_eV": -0.42, "k_mesh": [4, 4, 1], "largest_force_eV_per_angstrom": 0.067, "relaxation_settled": true, "thickest_mixed_layer_angstrom": 0.0, "contact_atoms": 125, "contact_atoms_over_3.6_angstrom_from_the_semiconductors": 74, "structure_from_the_learned_potential": {"lattice_angstrom": [[6.478, 5.61, 0.0], [-6.478, 5.61, 0.0], [0.158, 2.178, 35.918]], "species": ["B", "B", "B", "B", "B", "B", "V", "V", "V", "V", "V", "V", "B", "B", "B", "B", "B", "B", "B", "B", "B", "B", "B", "B", "V", "V", "V", "V", "V", "V", "B", "B", "B", "B", "B", "B", "O", "O", "O", "O", "O", "O", "O", "O", "Zn", "Zn", "Zn", "Zn", "Zn", "Zn", "Zn", "Zn", "O", "O", "O", "O", "O", "O", "O", "O", "Zn", "Zn", "Zn", "Zn", "Zn", "Zn", "Zn", "Zn", "O", "O", "O", "O", "O", "O", "O", "O", "Zn", "Zn", "Zn", "Zn", "Zn", "Zn", "Zn", "Zn", "O", "O", "O", "O", "O", "O", "O", "O", "Zn", "Zn", "Zn", "Zn", "Zn", "Zn", "Zn", "Zn", "O", "O", "O", "O", "O", "O", "O", "O", "Zn", "Zn", "Zn", "Zn", "Zn", "Zn", "Zn", "Zn", "O", "O", "O", "O", "O", "O", "O", "O", "Zn", "Zn", "Zn", "Zn", "Zn", "Zn", "Zn", "Zn", "O", "O", "O", "O", "O", "O", "O", "O", "Zn", "Zn", "Zn", "Zn", "Zn", "Zn", "Zn", "Zn", "O", "O", "O", "O", "O", "O", "O", "O", "Zn", "Zn", "Zn", "Zn", "Zn", "Zn", "Zn", "O", "O", "O", "O", "O", "O", "O", "O", "Zn", "B", "B", "B", "B", "B", "V", "V", "V", "V", "V", "B", "V", "B", "B", "B", "B", "B", "B", "B", "B", "B", "B", "B", "V", "V", "V", "V", "V", "V", "B", "B", "B", "B", "B", "B", "B", "B", "B", "B", "B", "B", "V", "V", "V", "V", "V", "V", "B", "B", "B", "B", "B", "B", "B", "B", "B", "B", "B", "B", "V", "V", "V", "V", "V", "V", "B", "B", "B", "B", "B", "B", "B", "B", "B", "B", "B", "B", "V", "V", "V", "V", "V", "V", "B", "B", "B", "B", "B", "B"], "cartesian_positions_angstrom": [[-1.972, 5.502, -13.68], [-0.884, 8.316, -13.684], [-3.044, 2.687, -13.671], [-6.275, 5.515, -13.681], [2.361, 5.498, -13.63], [1.286, 2.714, -13.634], [1.277, 9.112, -13.375], [-4.126, 6.304, -13.375], [4.521, 6.311, -13.363], [3.442, 3.506, -13.361], [0.2, 6.318, -13.3], [-0.886, 3.502, -13.302], [-0.874, 9.922, -13.053], [-1.956, 7.106, -13.05], [-3.04, 4.287, -13.042], [2.352, 7.096, -13.015], [0.216, 1.516, -13.021], [1.284, 4.311, -12.955], [0.152, 4.717, -11.758], [1.32, 7.53, -11.737], [-0.853, 1.871, -11.756], [-4.064, 4.662, -11.718], [-2.974, 7.478, -11.718], [4.619, 4.687, -11.686], [-1.945, 5.489, -11.502], [-0.817, 8.299, -11.505], [-3.013, 2.657, -11.472], [-6.228, 5.489, -11.495], [2.484, 5.499, -11.344], [1.351, 2.668, -11.356], [-3.964, 6.232, -11.035], [3.656, 3.428, -11.019], [4.709, 6.273, -11.002], [1.387, 9.061, -11.003], [-0.844, 3.488, -10.649], [0.23, 6.204, -10.646], [-2.082, 3.946, -10.123], [0.312, 9.47, -10.139], [3.748, 6.695, -10.048], [-5.002, 6.572, -10.133], [-0.977, 6.719, -10.112], [2.685, 3.793, -10.074], [1.272, 5.938, -9.802], [0.127, 3.085, -9.775], [-4.902, 6.576, -8.121], [0.037, 9.375, -8.141], [3.195, 3.753, -8.095], [-1.58, 6.57, -8.14], [1.612, 6.541, -7.987], [-3.138, 3.762, -8.19], [0.055, 3.745, -7.935], [4.771, 6.569, -8.134], [-3.231, 5.637, -7.635], [-1.607, 8.456, -7.602], [1.688, 8.458, -7.593], [6.417, 5.641, -7.586], [-1.622, 2.786, -7.473], [3.229, 5.587, -7.455], [-0.045, 5.61, -7.409], [1.669, 2.769, -7.412], [-3.239, 5.617, -5.586], [-1.614, 8.428, -5.566], [-1.629, 2.799, -5.49], [-0.02, 5.622, -5.438], [1.638, 8.442, -5.55], [-0.016, 0.004, -5.557], [1.637, 2.785, -5.442], [3.239, 5.606, -5.472], [-4.862, 6.506, -4.931], [3.26, 3.735, -4.907], [-3.238, 3.767, -4.932], [-1.654, 6.572, -4.93], [0.006, 9.353, -4.955], [4.865, 6.542, -4.911], [0.002, 3.735, -4.906], [1.62, 6.578, -4.924], [-4.858, 6.545, -2.929], [3.239, 3.74, -2.929], [-3.239, 3.74, -2.929], [-1.619, 6.545, -2.929], [0.0, 9.35, -2.929], [4.858, 6.545, -2.929], [0.0, 3.74, -2.929], [1.619, 6.545, -2.929], [-3.239, 5.61, -2.296], [-1.619, 8.415, -2.296], [-1.619, 2.805, -2.296], [0.0, 5.61, -2.296], [1.619, 8.415, -2.296], [0.0, 0.0, -2.296], [1.619, 2.805, -2.296], [3.239, 5.61, -2.296], [-3.239, 5.61, -0.316], [-1.619, 8.415, -0.316], [-1.619, 2.805, -0.316], [0.0, 5.61, -0.316], [1.619, 8.415, -0.316], [0.0, 0.0, -0.316], [1.619, 2.805, -0.316], [3.239, 5.61, -0.316], [-4.858, 6.545, 0.316], [3.239, 3.74, 0.316], [-3.239, 3.74, 0.316], [-1.619, 6.545, 0.316], [0.0, 9.35, 0.316], [4.858, 6.545, 0.316], [0.0, 3.74, 0.316], [1.619, 6.545, 0.316], [-4.858, 6.545, 2.296], [3.239, 3.74, 2.296], [-3.239, 3.74, 2.296], [-1.619, 6.545, 2.296], [0.0, 9.35, 2.296], [4.858, 6.545, 2.296], [0.0, 3.74, 2.296], [1.619, 6.545, 2.296], [-3.239, 5.61, 2.929], [-1.619, 8.415, 2.929], [-1.619, 2.805, 2.929], [0.0, 5.61, 2.929], [1.619, 8.415, 2.929], [0.0, 0.0, 2.929], [1.619, 2.805, 2.929], [3.239, 5.61, 2.929], [-3.264, 5.623, 4.9], [-1.616, 8.411, 4.899], [-1.617, 2.809, 4.894], [-0.006, 5.603, 4.888], [1.597, 8.407, 4.888], [0.023, -0.01, 4.905], [1.624, 2.793, 4.896], [3.248, 5.591, 4.895], [-4.858, 6.559, 5.595], [3.24, 3.724, 5.571], [-3.255, 3.738, 5.509], [-1.623, 6.535, 5.543], [-0.005, 9.338, 5.57], [4.864, 6.544, 5.492], [0.01, 3.741, 5.551], [1.621, 6.534, 5.526], [-3.285, 3.718, 7.448], [1.643, 6.516, 7.466], [4.951, 6.513, 7.445], [-1.631, 6.505, 7.489], [0.043, 3.74, 7.503], [3.234, 3.698, 7.529], [-0.025, 9.407, 7.548], [-4.93, 6.565, 7.594], [-1.634, 2.813, 8.042], [-6.486, 5.602, 8.181], [3.283, 5.61, 8.081], [-3.262, 5.575, 8.13], [0.017, 5.63, 8.169], [1.584, 8.381, 8.179], [-1.605, 8.36, 8.207], [1.621, 2.843, 8.305], [-1.556, 2.782, 9.946], [3.625, 5.579, 9.968], [-3.432, 5.452, 10.039], [1.625, 8.17, 10.066], [0.046, 5.574, 10.106], [-1.724, 8.208, 10.118], [1.629, 2.975, 10.31], [-3.296, 3.556, 10.712], [3.421, 3.83, 10.742], [1.848, 6.317, 10.741], [-1.738, 6.317, 10.758], [-0.186, 3.815, 10.802], [4.904, 6.706, 10.874], [-4.641, 6.682, 10.898], [0.032, 8.454, 11.398], [0.14, 0.446, 11.596], [2.202, 6.195, 12.204], [-3.124, 3.39, 12.21], [-1.962, 6.179, 12.238], [-0.868, 8.903, 12.483], [1.311, 3.307, 12.655], [3.396, 4.075, 12.81], [4.47, 6.95, 12.848], [-0.809, 4.086, 12.878], [-4.109, 6.998, 12.888], [1.263, 9.628, 12.959], [-3.007, 4.941, 12.983], [0.218, 6.973, 12.987], [2.428, 7.724, 13.024], [1.296, 4.951, 13.046], [-1.968, 7.708, 13.068], [5.6, 4.876, 13.058], [0.241, 2.148, 13.168], [4.544, 5.311, 14.357], [-4.065, 5.323, 14.361], [-0.869, 2.503, 14.416], [-2.981, 8.117, 14.428], [0.247, 5.304, 14.434], [1.368, 8.098, 14.441], [0.25, 0.497, 14.741], [-1.896, 6.098, 14.786], [-2.964, 3.304, 14.787], [-0.825, 8.911, 14.787], [2.428, 6.101, 14.796], [1.343, 3.314, 14.823], [4.566, 6.901, 15.075], [3.497, 4.107, 15.085], [-4.058, 6.906, 15.089], [1.351, 9.719, 15.083], [-0.825, 4.11, 15.097], [0.265, 6.908, 15.11], [1.354, 1.692, 16.389], [2.446, 4.501, 16.404], [-1.884, 4.501, 16.397], [3.518, 7.301, 16.39], [-0.804, 7.306, 16.402], [0.276, 10.113, 16.382], [0.284, 5.295, 16.738], [1.362, 8.107, 16.731], [-2.952, 8.107, 16.73], [-4.036, 5.301, 16.717], [4.608, 5.296, 16.719], [-0.792, 2.494, 16.73], [1.37, 3.295, 17.053], [2.444, 6.104, 17.036], [-1.877, 6.103, 17.034], [-2.955, 3.296, 17.029], [-0.79, 8.908, 17.04], [0.28, 0.493, 17.022], [0.3, 3.693, 18.349], [1.382, 6.497, 18.351], [-2.938, 6.497, 18.341], [-4.018, 3.69, 18.341], [-1.856, 9.304, 18.342], [-0.779, 0.887, 18.336], [-0.77, 7.297, 18.675], [0.309, 10.101, 18.665], [2.468, 4.494, 18.674], [1.388, 1.687, 18.666], [3.543, 7.296, 18.67], [-1.853, 4.492, 18.669], [0.313, 5.295, 19.004], [1.392, 8.097, 19.001], [-2.925, 8.099, 18.994], [-4.006, 5.291, 18.988], [4.629, 5.296, 18.989], [-0.769, 2.488, 18.992], [-0.749, 5.688, 20.313], [0.331, 8.491, 20.312], [2.484, 2.889, 20.293], [-5.074, 5.688, 20.287], [3.564, 5.691, 20.299], [-1.837, 2.883, 20.295], [-1.826, 9.294, 20.61], [-0.751, 0.882, 20.606], [1.414, 6.49, 20.631], [0.332, 3.688, 20.614], [-3.988, 3.68, 20.616], [-2.908, 6.486, 20.609], [-0.738, 7.287, 20.954], [0.338, 10.094, 20.936], [2.491, 4.492, 20.951], [1.416, 1.683, 20.929], [3.566, 7.292, 20.948], [-1.822, 4.483, 20.943]]}, "structure_relaxed_in_r2scan": {"lattice_angstrom": [[6.478, 5.61, 0.0], [-6.478, 5.61, 0.0], [0.156, 2.185, 35.961]], "species": ["B", "B", "B", "B", "B", "B", "V", "V", "V", "V", "V", "V", "B", "B", "B", "B", "B", "B", "B", "B", "B", "B", "B", "B", "V", "V", "V", "V", "V", "V", "B", "B", "B", "B", "B", "B", "O", "O", "O", "O", "O", "O", "O", "O", "Zn", "Zn", "Zn", "Zn", "Zn", "Zn", "Zn", "Zn", "O", "O", "O", "O", "O", "O", "O", "O", "Zn", "Zn", "Zn", "Zn", "Zn", "Zn", "Zn", "Zn", "O", "O", "O", "O", "O", "O", "O", "O", "Zn", "Zn", "Zn", "Zn", "Zn", "Zn", "Zn", "Zn", "O", "O", "O", "O", "O", "O", "O", "O", "Zn", "Zn", "Zn", "Zn", "Zn", "Zn", "Zn", "Zn", "O", "O", "O", "O", "O", "O", "O", "O", "Zn", "Zn", "Zn", "Zn", "Zn", "Zn", "Zn", "Zn", "O", "O", "O", "O", "O", "O", "O", "O", "Zn", "Zn", "Zn", "Zn", "Zn", "Zn", "Zn", "Zn", "O", "O", "O", "O", "O", "O", "O", "O", "Zn", "Zn", "Zn", "Zn", "Zn", "Zn", "Zn", "Zn", "O", "O", "O", "O", "O", "O", "O", "O", "Zn", "Zn", "Zn", "Zn", "Zn", "Zn", "Zn", "O", "O", "O", "O", "O", "O", "O", "O", "Zn", "B", "B", "B", "B", "B", "V", "V", "V", "V", "V", "B", "V", "B", "B", "B", "B", "B", "B", "B", "B", "B", "B", "B", "V", "V", "V", "V", "V", "V", "B", "B", "B", "B", "B", "B", "B", "B", "B", "B", "B", "B", "V", "V", "V", "V", "V", "V", "B", "B", "B", "B", "B", "B", "B", "B", "B", "B", "B", "B", "V", "V", "V", "V", "V", "V", "B", "B", "B", "B", "B", "B", "B", "B", "B", "B", "B", "B", "V", "V", "V", "V", "V", "V", "B", "B", "B", "B", "B", "B"], "cartesian_positions_angstrom": [[-1.975, 5.495, -13.704], [-0.883, 8.306, -13.703], [-3.044, 2.684, -13.691], [-6.272, 5.508, -13.692], [2.362, 5.493, -13.654], [1.284, 2.707, -13.658], [1.262, 9.096, -13.388], [-4.137, 6.301, -13.392], [4.522, 6.314, -13.361], [3.436, 3.508, -13.369], [0.195, 6.303, -13.357], [-0.879, 3.514, -13.345], [-0.881, 9.919, -13.067], [-1.967, 7.104, -13.078], [-3.051, 4.287, -13.063], [2.341, 7.096, -13.041], [0.206, 1.517, -13.041], [1.277, 4.31, -12.994], [0.165, 4.714, -11.777], [1.311, 7.522, -11.749], [-0.856, 1.873, -11.759], [-4.077, 4.658, -11.737], [-2.987, 7.471, -11.74], [4.612, 4.679, -11.697], [-1.965, 5.496, -11.508], [-0.858, 8.285, -11.509], [-3.049, 2.652, -11.475], [-6.255, 5.498, -11.495], [2.486, 5.488, -11.351], [1.35, 2.674, -11.363], [-3.969, 6.22, -11.016], [3.653, 3.416, -10.994], [4.718, 6.264, -10.964], [1.396, 9.053, -10.972], [-0.848, 3.428, -10.642], [0.248, 6.19, -10.643], [-2.075, 3.927, -10.137], [0.323, 9.464, -10.141], [3.736, 6.678, -10.045], [-4.987, 6.578, -10.125], [-0.964, 6.706, -10.123], [2.681, 3.783, -10.071], [1.278, 5.901, -9.789], [0.142, 3.09, -9.762], [-4.907, 6.587, -8.136], [0.043, 9.38, -8.164], [3.191, 3.758, -8.109], [-1.57, 6.573, -8.171], [1.622, 6.557, -8.011], [-3.117, 3.768, -8.243], [0.064, 3.763, -7.948], [4.768, 6.572, -8.152], [-3.226, 5.64, -7.645], [-1.604, 8.459, -7.605], [1.704, 8.472, -7.594], [6.413, 5.644, -7.584], [-1.616, 2.789, -7.473], [3.23, 5.589, -7.444], [-0.041, 5.622, -7.398], [1.671, 2.771, -7.396], [-3.235, 5.617, -5.61], [-1.611, 8.427, -5.583], [-1.627, 2.802, -5.503], [-0.018, 5.629, -5.44], [1.645, 8.449, -5.569], [-0.016, 0.003, -5.57], [1.64, 2.783, -5.441], [3.24, 5.608, -5.478], [-4.86, 6.5, -4.922], [3.266, 3.736, -4.896], [-3.233, 3.771, -4.922], [-1.657, 6.573, -4.92], [0.007, 9.35, -4.946], [4.868, 6.543, -4.9], [0.004, 3.737, -4.895], [1.623, 6.584, -4.913], [-4.858, 6.545, -2.929], [3.239, 3.74, -2.929], [-3.239, 3.74, -2.929], [-1.619, 6.545, -2.929], [0.0, 9.35, -2.929], [4.858, 6.545, -2.929], [0.0, 3.74, -2.929], [1.619, 6.545, -2.929], [-3.239, 5.61, -2.296], [-1.619, 8.415, -2.296], [-1.619, 2.805, -2.296], [0.0, 5.61, -2.296], [1.619, 8.415, -2.296], [0.0, 0.0, -2.296], [1.619, 2.805, -2.296], [3.239, 5.61, -2.296], [-3.239, 5.61, -0.316], [-1.619, 8.415, -0.316], [-1.619, 2.805, -0.316], [0.0, 5.61, -0.316], [1.619, 8.415, -0.316], [0.0, 0.0, -0.316], [1.619, 2.805, -0.316], [3.239, 5.61, -0.316], [-4.858, 6.545, 0.316], [3.239, 3.74, 0.316], [-3.239, 3.74, 0.316], [-1.619, 6.545, 0.316], [0.0, 9.35, 0.316], [4.858, 6.545, 0.316], [0.0, 3.74, 0.316], [1.619, 6.545, 0.316], [-4.858, 6.545, 2.296], [3.239, 3.74, 2.296], [-3.239, 3.74, 2.296], [-1.619, 6.545, 2.296], [0.0, 9.35, 2.296], [4.858, 6.545, 2.296], [0.0, 3.74, 2.296], [1.619, 6.545, 2.296], [-3.239, 5.61, 2.929], [-1.619, 8.415, 2.929], [-1.619, 2.805, 2.929], [0.0, 5.61, 2.929], [1.619, 8.415, 2.929], [0.0, 0.0, 2.929], [1.619, 2.805, 2.929], [3.239, 5.61, 2.929], [-3.259, 5.615, 4.911], [-1.615, 8.404, 4.908], [-1.615, 2.809, 4.906], [-0.0, 5.602, 4.9], [1.601, 8.402, 4.898], [0.025, -0.018, 4.918], [1.622, 2.791, 4.908], [3.248, 5.589, 4.906], [-4.855, 6.553, 5.568], [3.243, 3.72, 5.549], [-3.256, 3.732, 5.506], [-1.621, 6.529, 5.532], [-0.004, 9.328, 5.553], [4.867, 6.54, 5.468], [0.011, 3.741, 5.538], [1.624, 6.532, 5.52], [-3.287, 3.708, 7.464], [1.645, 6.514, 7.481], [4.952, 6.512, 7.44], [-1.627, 6.492, 7.496], [0.037, 3.741, 7.512], [3.246, 3.697, 7.525], [-0.021, 9.383, 7.554], [-4.917, 6.554, 7.588], [-1.632, 2.8, 8.015], [-6.48, 5.589, 8.129], [3.293, 5.606, 8.048], [-3.26, 5.567, 8.117], [0.02, 5.624, 8.156], [1.586, 8.375, 8.184], [-1.607, 8.349, 8.186], [1.628, 2.827, 8.236], [-1.545, 2.768, 9.942], [3.626, 5.574, 9.959], [-3.42, 5.449, 10.047], [1.614, 8.196, 10.097], [0.066, 5.578, 10.12], [-1.749, 8.192, 10.111], [1.632, 2.957, 10.255], [-3.266, 3.552, 10.68], [3.392, 3.82, 10.695], [1.871, 6.328, 10.697], [-1.734, 6.304, 10.743], [-0.132, 3.786, 10.713], [4.914, 6.688, 10.867], [-4.64, 6.688, 10.876], [-0.012, 8.486, 11.338], [0.143, 0.461, 11.598], [2.16, 6.224, 12.172], [-3.139, 3.416, 12.183], [-1.916, 6.184, 12.232], [-0.861, 8.914, 12.453], [1.321, 3.322, 12.679], [3.393, 4.096, 12.838], [4.41, 6.967, 12.863], [-0.827, 4.118, 12.9], [-4.096, 6.988, 12.904], [1.268, 9.67, 12.997], [-3.004, 4.96, 12.963], [0.195, 6.951, 13.021], [2.399, 7.748, 13.017], [1.281, 4.979, 13.019], [-1.972, 7.716, 13.062], [5.59, 4.868, 13.078], [0.241, 2.174, 13.176], [4.534, 5.327, 14.36], [-4.055, 5.329, 14.37], [-0.882, 2.511, 14.41], [-2.974, 8.123, 14.44], [0.248, 5.309, 14.441], [1.347, 8.114, 14.444], [0.262, 0.514, 14.728], [-1.893, 6.111, 14.822], [-2.97, 3.327, 14.811], [-0.832, 8.917, 14.798], [2.418, 6.101, 14.828], [1.354, 3.306, 14.844], [4.562, 6.911, 15.086], [3.495, 4.12, 15.102], [-4.044, 6.908, 15.114], [1.36, 9.726, 15.117], [-0.822, 4.113, 15.113], [0.274, 6.911, 15.144], [1.351, 1.696, 16.404], [2.443, 4.508, 16.423], [-1.885, 4.508, 16.416], [3.515, 7.308, 16.403], [-0.806, 7.311, 16.42], [0.27, 10.119, 16.397], [0.293, 5.291, 16.764], [1.371, 8.116, 16.753], [-2.954, 8.119, 16.756], [-4.035, 5.306, 16.746], [4.608, 5.306, 16.741], [-0.794, 2.497, 16.752], [1.368, 3.299, 17.071], [2.441, 6.111, 17.054], [-1.878, 6.109, 17.057], [-2.956, 3.302, 17.049], [-0.795, 8.914, 17.06], [0.277, 0.499, 17.042], [0.296, 3.696, 18.369], [1.379, 6.5, 18.372], [-2.942, 6.502, 18.363], [-4.019, 3.695, 18.363], [-1.859, 9.308, 18.364], [-0.781, 0.893, 18.355], [-0.771, 7.296, 18.7], [0.313, 10.101, 18.694], [2.476, 4.498, 18.704], [1.389, 1.692, 18.692], [3.546, 7.301, 18.694], [-1.853, 4.494, 18.696], [0.313, 5.297, 19.024], [1.392, 8.1, 19.019], [-2.928, 8.104, 19.012], [-4.007, 5.295, 19.011], [4.63, 5.3, 19.009], [-0.772, 2.492, 19.013], [-0.744, 5.687, 20.338], [0.338, 8.49, 20.335], [2.49, 2.89, 20.325], [-5.065, 5.689, 20.319], [3.57, 5.692, 20.329], [-1.829, 2.882, 20.328], [-1.823, 9.293, 20.624], [-0.749, 0.891, 20.618], [1.415, 6.492, 20.645], [0.332, 3.698, 20.634], [-3.988, 3.68, 20.633], [-2.915, 6.488, 20.621], [-0.738, 7.289, 20.972], [0.338, 10.099, 20.959], [2.496, 4.494, 20.973], [1.415, 1.687, 20.959], [3.569, 7.292, 20.972], [-1.823, 4.481, 20.971]]}}], "notes_on_the_results": {"notes": ["in cell 1 the two interfaces together hold much more O than the semiconductor's formula gives, as the search could add and remove atoms; a real contact with less O to draw on could have another barrier", "at electron barriers under 0.37 eV the Fermi level is inside r²SCAN's own conduction band, whose electrons may hold the barrier up", "the search could add or remove atoms at the chemical potentials given, as if from a reservoir, and the interface energy includes what that gained; had the two crystals been their only source, with pure elements left over, the same cells would give 2.04 J/m², or less if those elements reacted in turn"]}, "run_times": ["structure search with the learned potential PET-MAD, 8 runs (104 to 261 atoms): 631 to 1,341 s each on 16 vCPUs (AMD EPYC, Intel Xeon).", "r²SCAN relaxation in our DFT code (261 atoms): 1,021 s on 16 vCPUs (AMD EPYC).", "r²SCAN single point in our DFT code (261 atoms): 386 s on 60 vCPUs (AMD EPYC)."]}